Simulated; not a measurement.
{"formula": "Sr3Ni2Cu4P6", "space_group": "Immm", "property": "optical response and colour of a metal", "method": {"name": "r²SCAN", "program": "dft", "known_error": "In our tests on 21 metals, its reflectance near 633 nm missed the measured one by 4 percentage points in the median, but by 19 to 28 in copper, TiN and AuAl₂, and in an earlier test by 38 in VN."}, "notes": ["The spectrum is that of independent particles, without local fields or spin–orbit coupling. The free electrons' damping isn't calculated, but taken as 0.1 eV. The transitions between bands are smeared by 0.1 eV, and their lifetimes, which would smooth peaks and dips, are left out.", "A reflectance is a flat surface's at normal incidence, and the colour is that of its mirror reflection in daylight. They and ε are means over polarisations. The film is free-standing and has that mean ε, and the sunlight is AM1.5G. The sphere is far smaller than the wavelength, and a value for a range is a mean over photon energy. The dip is the lowest clear local minimum from 390 to 750 nm, and its place is only rough.", "r²SCAN puts the filled d bands of Cu too high, so any transitions from them begin too low, in a true metal by some tenths of an eV.", "The lowest plasmon is taken as the first energy at which ε₁ rises through zero with an ε₂ under 2, or under 5 if that zero is sharp. The strongest peak of energy loss can lie far higher. Over 8 eV ε₁ often grazes zero, so the plasmon can be many eV wide, and another zero could have counted. Its energy hasn't been tested against measurement."], "structure": {"cell": {"a": 3.971, "b": 10.603, "c": 11.939}, "sites": [["Sr", "2a", 0, 0, 0], ["Sr", "4i", 0, 0, 0.3144], ["Ni", "4h", 0, 0.2231, 0.5], ["Cu", "8l", 0, 0.2621, 0.1602], ["P", "4g", 0, 0.3922, 0], ["P", "8l", 0, 0.3483, 0.3442]], "relaxed_in": "r²SCAN", "starting_structure": "a calculated one, made by putting other elements into a structure from the Materials Project or the Crystallography Open Database and relaxing it with the learned potential PET-OMat"}, "values": {"unscreened_plasma_energy_of_free_electrons_eV": 3.7, "least_unscreened_plasma_energy_over_polarisations_eV": 3.17, "polarisation_of_plasmon_and_onset": "along a", "lowest_plasmon_eV": 16.02, "interband_onset_eV": null, "reflectance_percent": {"450 nm": 30, "550 nm": 37, "633 nm": 47, "650 nm": 48}, "permittivity_at_633_nm": {"ε1": -2.0, "ε2": 7.3}, "dip_in_reflectance": {"wavelength_nm": 500, "reflectance_percent": 28}, "interband_ε2": {"0.5 eV": 63, "0.75 eV": 40, "1 eV": 22, "1.25 eV": 16, "1.5 eV": 11, "2 eV": 7.0, "3 eV": 6.7, "5 eV": 7.8}, "plasmonic_quality_−ε1/ε2_at_633_nm": 0.27, "colour_CIELAB": {"L*": 68, "a*": 10, "b*": 11, "C*": 15}, "sunlight_absorbed_by_an_opaque_piece_percent": 48, "daylight_through_a_10_nm_film_percent": 56, "width_of_hyperbolic_range_eV": 0.0, "absorption_of_a_small_sphere_in_water_um2_per_um3": {"400 to 700 nm": 23, "700 to 1350 nm": 10}, "mean_interband_ε2_from_800_to_2500_nm": 27}, "ground_state": {"method": "r²SCAN", "program": "dft", "energy_above_hull_meV_per_atom": 41, "magnetic_order": "none"}, "notes_on_the_results": {"notes": ["The free electrons' plasma energy is 3.70 eV (4.4 along a, 3.4 along b and 3.2 along c). The plasmon is given for light polarised along a, where the crystal conducts best. That polarisation's ε₁ first rises through zero at 1.48 eV, but with an ε₂ of 8.1 that is too damped to count as a plasmon. The lowest zero that is sharp, or has little loss, is the plasmon at 16.02 eV.", "Up to 8 eV, the mean ε₂ of the transitions between bands has a local peak of 9.4 at 4.1 eV. For light polarised along a, the ε₂ of the transitions between bands is already over 1 at 0.3 eV, the lowest energy that is looked at, so no onset is given. A clear window, in which it stays under 1 just above the plasmon, is looked for only where the plasmon lies under 5 eV.", "At 633 nm, by axis, ε is −0.10 + 8.5i along a, −8.8 + 6.3i along b and 3.0 + 7.2i along c. Depending on the polarisation, it reflects 40% along a, 71% along b and 31% along c, a contrast of 40 points.", "Between 0.5 and 5 eV, a small sphere of it in water absorbs with its most prominent peak at 2.24 eV, where its cross-section for each volume is 34 μm² per μm³ and ε is −3.4 + 4.1i for the polarisation that absorbs most. By 5 eV that cross-section has risen further, to 52. The sphere's plasmon needs ε₁ near −3.5 and a small ε₂.", "From 1.48 eV to 2.74 eV, ε₁ is negative for one polarisation and positive for another, and that is the widest of several such stretches. But to count as hyperbolic it has to be larger in size than ε₂ in both, and no such range is 0.05 eV wide. Within that stretch it comes nearest at 2.31 eV, where ε is 1.5 + 5.1i along a, −2.1 + 4.4i along b and 3.2 + 6.8i along c."]}, "run_times": {"this_property": ["r²SCAN single point with independent-particle optics (15 atoms, 288 k-points, 144-point k-mesh for the optics, 188 bands, k·p interpolation between the k-points): 66 s on 16 vCPUs (AMD EPYC)."]}}